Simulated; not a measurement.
{"material": "amorphous Si₆₈B₃₂ oxide", "nominal_atomic_percent": {"B": 11.27, "O": 64.79, "Si": 23.94}, "how_its_cells_were_made": "The learned potential PET-MAD-S 1.6 cooled 6 melts of about 100 atoms (starting temperature 4200 to 4500 K) at 120 K/ps, with its pressure corrected to DFT's, to 45% of their starting temperature, and then to 300 K in a few ps. VASP, in r²SCAN+rVV10 without spin, then relaxed each glass's atoms and volume at 0 K. Springs kept the hot anions from pairing. So fast a quench leaves more disorder than a real glass has, and the composition may really crystallise or unmix.", "caution": "Some of these results are doubtful; see the notes after them.", "cell": "Number 1 of 6. One cell's values scatter about the glass's.", "atoms_in_the_cell": {"B": 12, "O": 66, "Si": 24}, "structure": {"method": "A learned potential's quench, last relaxed in r²SCAN+rVV10 by our DFT code.", "cubic_cell_side_angstrom": 11.198, "positions_angstrom": {"B": [[6.57, 7.65, 4.65], [8.04, 4.22, 9.31], [11.17, 2.64, 2.58], [4.27, 8.73, 7.55], [2.86, 9.54, 2.43], [2.34, 11.18, 4.01], [7.31, 2.92, 0.03], [3.04, 6.85, 2.79], [9.6, 7.5, 6.7], [0.68, 1.96, 9.72], [5.04, 3.26, 10.01], [5.33, 6.44, 0.22]], "O": [[1.33, 2.53, 2.52], [10.86, 10.68, 0.26], [3.78, 2.82, 10.19], [5.93, 6.22, 7.54], [0.85, 3.1, 8.96], [2.58, 9.88, 3.79], [3.57, 9.3, 8.56], [7.45, 6.81, 4.03], [9.69, 8.54, 5.82], [0.73, 4.5, 6.58], [9.61, 3.69, 5.79], [5.76, 0.72, 1.98], [8.27, 3.33, 10.33], [2.86, 3.13, 7.22], [11.1, 8.29, 1.35], [1.54, 1.66, 10.76], [10.01, 6.26, 6.33], [9.79, 7.37, 10.48], [7.21, 4.66, 5.58], [5.87, 4.75, 3.29], [9.76, 6.18, 1.72], [6.87, 2.05, 3.83], [8.34, 3.97, 8.02], [5.29, 4.12, 8.97], [0.62, 1.85, 6.72], [7.47, 2.17, 6.36], [5.99, 2.82, 10.88], [4.2, 9.71, 2.02], [10.67, 10.76, 6.74], [3.09, 0.64, 8.98], [6.07, 7.37, 0.85], [2.04, 10.71, 6.96], [3.43, 5.68, 3.09], [10.37, 1.75, 3.23], [10.75, 10.38, 2.8], [1.23, 0.39, 4.73], [5.39, 7.07, 5.06], [2.63, 7.95, 2.43], [4.81, 5.35, 0.9], [3.94, 0.42, 0.21], [5.11, 6.52, 10.07], [7.94, 10.21, 6.83], [7.48, 8.44, 9.92], [7.63, 2.55, 1.3], [6.17, 9.97, 0.37], [9.17, 11.03, 4.72], [10.89, 5.23, 4.09], [4.05, 5.09, 6.02], [6.82, 8.96, 4.85], [10.62, 3.74, 1.97], [9.05, 7.63, 7.94], [7.43, 5.42, 9.63], [2.71, 3.33, 4.62], [3.89, 3.25, 2.3], [8.34, 0.34, 2.37], [8.47, 4.56, 3.26], [3.17, 0.96, 3.47], [10.9, 1.05, 9.38], [5.95, 0.17, 5.51], [3.78, 7.55, 7.05], [1.89, 10.04, 1.52], [5.43, 9.31, 7.1], [8.39, 8.46, 1.17], [4.98, 2.6, 5.66], [9.72, 9.79, 9.3], [1.16, 10.03, 9.37]], "Si": [[9.36, 10.13, 6.04], [6.3, 1.73, 5.32], [9.74, 7.56, 0.9], [9.02, 8.32, 9.39], [2.45, 10.45, 8.5], [7.02, 8.6, 0.28], [9.69, 0.28, 3.26], [3.69, 3.53, 5.9], [4.58, 4.69, 2.35], [8.15, 3.63, 6.46], [10.65, 4.94, 5.68], [0.82, 0.33, 6.28], [9.95, 4.97, 2.76], [2.76, 2.5, 3.23], [6.5, 9.97, 6.1], [0.3, 9.85, 1.48], [4.98, 10.79, 1.14], [5.94, 5.61, 9.02], [4.78, 6.45, 6.41], [10.95, 10.68, 9.85], [1.24, 3.17, 7.38], [7.24, 5.19, 4.05], [7.14, 1.42, 2.36], [3.12, 1.38, 10.42]]}}, "density": {"method": "The volume that VASP's r²SCAN+rVV10 gave after the learned potential's quench.", "known_error": "It was 4% from the measured density (root mean square) in 45 oxide glasses and dense films.", "g_per_cm3": 2.2}, "thermal_conductivity": {"method": "Calculated by the harmonic theory of Allen and Feldman, in r²SCAN+rVV10 without spin, by our plane-wave PAW DFT code. That relaxed the cell's atoms again at its volume, to 0.003 eV/Å, and found its force constants by perturbation theory, at 500 eV and Γ. They were interpolated to 4×4×4 wavevectors, with the long-ranged forces of the Born charges. A mode's diffusivity sums its couplings to the others by the heat flux, and we gave that sum's delta function a Gaussian's standard deviation of 1.6 meV, which is four spacings of the lower half of the modes. The modes have Bose–Einstein statistics, and the structure is frozen at every temperature. Anharmonicity, the long free paths of sound waves, any electrons' heat and a film's interfaces are left out.", "known_error": "It usually reads low, and it failed its check on films. For about 55 bulk oxide glasses at room temperature, it gave a median 0.8 of the measured value, and 0.65 to 1.1 for eight in ten. About a quarter of those were measured as diffusivities, which we multiplied by our own heat capacities. For 19 oxide and nitride films the median was 0.8 too, but that range was 0.5 to 1.6, and it predicted the changes between one laboratory's films no better than assuming none. In–Zn and In–Ga–Zn oxides read 0.45 to 0.75, and no oxide of Hf or Zr could be checked. Other temperatures are nearly unchecked, and the cold values can be much lower still, as Si₃N₄'s was at 100 K.", "at_300_k_w_per_m_k": 0.86, "along_x_y_and_z_at_300_k_w_per_m_k": [0.789, 0.925, 0.867], "by_temperature_w_per_m_k": {"100 K": 0.422, "150 K": 0.588, "200 K": 0.707, "250 K": 0.794, "300 K": 0.86, "400 K": 0.953, "500 K": 1.01, "600 K": 1.05}}, "dielectric_response": {"method": "Perturbation theory in r²SCAN+rVV10 by our DFT code, on a shifted 2×2×2 mesh, with the ions' part from the harmonic modes at Γ. One soft mode can dominate that part in a cell.", "known_error": "These weren't themselves checked against measurements. In 356 oxide cells both constants were a median 2% above those of a method in VASP, whose static constant erred by about 25% against measured oxides. That one was 1.6 to 1.8 times too high for five of nine films with much La or Zr, and only 0.4 to 0.6 of the four highest measured constants, those of Nb₂O₅, SrTa₂O₆, LaLuO₃ and a bismuth borate.", "electronic_dielectric_constant": 2.19, "static_dielectric_constant": 3.83, "mean_born_charges_e": {"B": 2.23, "O": -1.59, "Si": 3.26}}, "notes_on_the_results": {"caution": ["In this cell, as last relaxed in r²SCAN+rVV10 by our DFT code, boron has only two neighbours within 2 Å at 1 of 12 sites. The learned potential's fast quench often leaves such atoms, which a real glass needn't have. In r²SCAN+rVV10, cells with them typically have a harmonic mode at 1,800 to 2,100 cm⁻¹, which cells without them lack."]}, "run_times": ["r²SCAN+rVV10 relaxation, perturbation theory with a field and Allen–Feldman sums in our DFT code (102 atoms): 438 s on 16 vCPUs (AMD EPYC)."]}